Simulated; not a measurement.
{"formula": "CuHg2InS4", "space_group": "Pmn2_1", "property": "point defect", "of": {"defect": "In on Cu's site"}, "method": {"name": "HSE06 supercell at one k-point, with the atoms held where r²SCAN left them after a search in PBEsol, and corrected for its size", "program": "VASP 6.6.1, with our DFT code for the band gap and the permittivities, and pydefect 0.10.1 for the correction", "known_error": "This sort of defect wasn't checked systematically, but donors' levels deeper than 0.1 eV were 0.3 eV from measured ones on average, and anion vacancies' 0.5 eV; those tests had no host whose gap r²SCAN closes."}, "notes": ["Charges from +2 to 0 were calculated, in a supercell of 48 atoms whose images lie 9.7 Å apart. There, at one mean-value k-point, away from Γ, VASP relaxed eight defect structures with PBEsol, and then, with r²SCAN, the best at each charge that the defect held. A relaxation stops, often at its first step in the second functional, once it is predicted to gain under 4 meV more in the first or 8 meV in the second, and that gain is counted. One that runs out of steps may have up to 50 meV left. The size correction (after Kumagai and Oba) uses a static permittivity of 15.2 to 17.7 by axis, from our DFT code's perturbation theory with r²SCAN. That functional gives this crystal next to no gap, so the permittivity is a rough one, from a coarse k-mesh that avoids the points of high symmetry.", "A shallow level's depth isn't the hybrid's own, since the model takes its mass and permittivity from the study in r²SCAN.", "The remaining notes are on the crystal's structure and ground state.", "r²SCAN puts Cu's and Ag's filled d levels too high, so such a compound's gap is typically 0.6 to 1.1 eV too narrow, and can close."], "caution": "Some of these results are doubtful; see the notes after them.", "values": {"host_band_gap_eV": 0.72, "stable_charges": [2, 1, 0], "further_charges_may_be_stable": true, "transition_levels": [{"charges": "+2/+1", "above_valence_band_eV": 0.71, "below_conduction_band_eV": 0.01, "kind": "shallow donor"}, {"charges": "+1/0", "above_valence_band_eV": 0.72, "below_conduction_band_eV": 0.0, "kind": "shallow donor"}]}, "structure": {"cell": {"a": 8.022, "b": 7.059, "c": 6.648}, "sites": [["Cu", "2a", 0, 0.1621, 0], ["Hg", "4b", 0.2488, 0.3318, 0.4942], ["In", "2a", 0, 0.8377, 0.4979], ["S", "2a", 0, 0.1577, 0.6538], ["S", "2a", 0, 0.8601, 0.1239], ["S", "4b", 0.2359, 0.3202, 0.1069]], "relaxed_in": "r²SCAN", "starting_structure": "a calculated one from the Alexandria database"}, "ground_state": {"method": "r²SCAN", "program": "our DFT code", "energy_above_hull_meV_per_atom": 15, "magnetic_order": "none"}, "notes_on_the_results": {"notes": ["VASP then ran HSE06 on two of the defect's structures and on the perfect cell, with the atoms held. Those are the states that were stable in r²SCAN or might become so, and the hybrid hasn't tested any other charge. The valence-band top is the perfect cell's highest level, moved by r²SCAN's step from its k-point to the true top, and the gap of 0.7 eV is HSE06's by our DFT code. Spin–orbit coupling is left out, and may narrow that gap by up to a few tenths of an eV.", "As the Fermi level rises through the gap, the defect's charge goes from +2 to +1, then 0. (+2/+1) is shallow: no deeper state of its electron was found, and a hydrogen-like model with a calculated band mass of 0.071 free-electron masses binds it by roughly 0.014 eV. (+1/0) is shallow: no deeper state of its electron was found, and a hydrogen-like model with a calculated band mass of 0.071 free-electron masses binds it by under 0.01 eV. No negative state was found to be stable in the gap.", "Counting from the valence-band top, the study from r²SCAN's energies, in the same gap, has (+2/+1) shallow, about 0.014 eV from the conduction-band bottom by a hydrogen-like model; (+1/0) shallow, under 0.01 eV from the conduction-band bottom by a hydrogen-like model.", "At a charge of +2, it has 4 S at 2.48 Å, where Cu had 4 S at 2.30 Å.", "In HSE06 some of the charge is in a band at a charge of +1, so that state is left out.", "No run was made at a negative charge, since the search stops where PBEsol shows no level of the defect's own for more electrons, so such a state isn't ruled out.", "These further numbers aren't settled. A state at a charge of +1 isn't counted, since some of the charge is in a band. If it is counted, then by HSE06's own states, at +2 and +1, (+2/+1) lies 0.79 eV inside the conduction band. The energy of so spread an electron depends on the cell. At its one k-point, the perfect crystal's lowest empty level lies 1.15 eV above the conduction-band bottom, and the electron gains up to 0.12 eV by exchange with itself.", "With so narrow a gap in r²SCAN the bands are far from parabolic, so the band mass is rough, and so is a shallow level's depth. Only the nearest neighbours are listed, so longer bonds may be left out.", "In r²SCAN the crystal's bands meet or nearly do, so its step to the valence-band top is rough."]}, "run_times": {"this_property": ["Our DFT code, r²SCAN single point (16 atoms, 36 k-points): 11 s on 4 vCPUs (AMD EPYC 9R45).", "Our DFT code, HSE06 single point, 2 runs (16 atoms, 54 k-points): 1.8 to 2.6 min each on 16 vCPUs (AMD EPYC).", "Our DFT code, HSE06 single point with band energies (16 atoms, 54 k-points, bands at 4 k-points): 7.6 min on 16 vCPUs (AMD EPYC).", "Our DFT code, r²SCAN single point with band energies (16 atoms, 54 k-points, bands at 4 k-points): 28 s on 4 vCPUs (Intel Xeon 6975P-C).", "Our DFT code, r²SCAN DFPT permittivity and Born charges with their ground state (16 atoms, 36 k-points): 22 min on 4 vCPUs (AMD EPYC 9R45).", "Our DFT code, r²SCAN DFPT Γ-point phonons with their ground state (16 atoms, 36 k-points): 38 min on 16 vCPUs (AMD EPYC).", "pydefect, finite-size charge corrections, 7 runs: 2 to 3 s each on 4 vCPUs, summing to 15 s.", "Its runs, timed or not, include those on the perfect crystal, and the semilocal search for the defect's structures."]}}